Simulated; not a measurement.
{"formula": "SrAuIn4", "space_group": "Pmma", "property": "electric field gradients and quadrupole couplings", "method": {"name": "r²SCAN", "program": "dft", "known_error": "These runs use's own PAW data, which differ from the ground state's."}, "notes": ["The gradients are for atoms at rest. Vzz is the tensor's principal value of largest size. A coupling is the size of eQVzz/h, for the isotope's tabulated quadrupole moment Q (Stone, IAEA, INDC(NDS)-0833, 2021). A site's number counts its element's sites in the structure's order.", "Spin–orbit coupling is left out, which can move the gradients at and beside Au and In. In our tests it moved some heavy elements' by next to nothing, and Bi's in Bi₂Se₃ by over half."], "caution": "Some of these results are doubtful; see the notes after them.", "values": {"sites": {"Sr": {"Vzz_1e21_V_per_m2": 2.73, "asymmetry": 0.86, "isotope": "87Sr", "quadrupole_coupling_size_MHz": 20.1, "highest_NQR_line_MHz": 3.14}, "Au": {"Vzz_1e21_V_per_m2": 17.5, "asymmetry": 0.59, "Vzz_axis": "along c (towards a neighbouring Sr)", "isotope": "197Au", "quadrupole_coupling_size_MHz": 231, "highest_NQR_line_MHz": 122}, "In1": {"Vzz_1e21_V_per_m2": -4.08, "asymmetry": 0.41, "isotope": "115In", "quadrupole_coupling_size_MHz": 76.2, "highest_NQR_line_MHz": 12.5}, "In2": {"Vzz_1e21_V_per_m2": 4.87, "asymmetry": 0.13, "isotope": "115In", "quadrupole_coupling_size_MHz": 90.9, "highest_NQR_line_MHz": 15.1}, "In3": {"Vzz_1e21_V_per_m2": 10.5, "asymmetry": 0.03, "isotope": "115In", "quadrupole_coupling_size_MHz": 196, "highest_NQR_line_MHz": 32.7}}}, "structure": {"cell": {"a": 8.138, "b": 4.633, "c": 8.369}, "sites": [["Sr", "2e", 0.25, 0, 0.3784], ["Au", "2e", 0.25, 0, 0.7542], ["In", "2a", 0, 0, 0], ["In", "2f", 0.25, 0.5, 0.0687], ["In", "4j", 0.0584, 0.5, 0.6862]], "relaxed_in": "r²SCAN", "starting_structure": "a calculated one from the Alexandria database"}, "ground_state": {"method": "r²SCAN", "program": "dft", "energy_above_hull_meV_per_atom": 91, "magnetic_order": "none"}, "notes_on_the_results": {"notes": ["By Löwdin's projections in the DFT code, Au's d orbitals hold 9.62 electrons, and dxy + dx²−y² − (dxz + dyz)/2 − dz² is −0.04, with z along the axis of Vzz. These counts move charge from anions to cations, so they compare only between sites with like neighbours, and to about 0.03 electron. A positive imbalance makes Vzz more positive, but uneven p orbitals, which aren't counted, often outweigh it.", "The gradient at Au is less sure than the known error says. Those of linear gold(I) were 11 to 38% too small, and those of square-planar gold(III) up to 1.9 mm/s off, most of all where the measured one is near zero.", "At Sr, In1, In2 and In3, a coarser mesh of k-points may change the gradient by up to a quarter, or by 0.04 × 10²¹ V/m² where it is small.", "Where the asymmetry is near 1, Vzz's sign and axis say little.", "The remaining notes are on the crystal's structure and ground state.", "Another structure of this formula, one from Alexandria in space group Cmcm, lies 79 meV per atom below the crystal."]}, "run_times": {"this_property": ["r²SCAN single point with electric field gradients (12 atoms, 600 k-points): 1.9 min on 4 vCPUs (Intel Xeon).", "r²SCAN single point with electric field gradients on a coarser k-mesh as a check (12 atoms, 270 k-points): 67 s on 4 vCPUs (Intel Xeon).", "r²SCAN single point (12 atoms, 270 k-points): 60 s on 4 vCPUs (Intel Xeon).", "Together these used 16 vCPU-minutes."]}}